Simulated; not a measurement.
{"formula": "ThICl", "space_group": "P2_1/m", "property": "orbital make-up of the electronic states", "method": {"name": "r²SCAN+rVV10, with Löwdin's projections of the states", "program": "our DFT code", "known_error": "In our tests on 61 crystals, our DFT code and VASP agreed within 0.05 eV on a centre and 1 point on a share nine times in ten, but another choice of orbitals often changes a share by 10 to 60% of itself, and typically moves a centre by 0.1 eV, or by 0.3 for an early metal's d and 0.7 for a metal's p."}, "notes": ["Our DFT code projects the states on free atoms' orbitals, made orthogonal by Löwdin's method, and our own script averages over energy, so counts and shares are approximate.", "A shell's centre is the mean energy of the middle 80% of its filled states, over all its element's atoms, and its marks are the means around their 10% and 90% points. Its count includes its share of the bonds, so a formally empty shell has one too.", "Energies are from the valence-band top, and states are counted down to −12 eV, or −17 for Th 6d, I 5p and Cl 3p. A shell may have gaps between its marks, so its centre is a mean and needn't be a level. Weight in a distant band can pull a mark far out, and the centre too.", "The shares of the highest filled and the lowest empty state are means over any states that are degenerate with them. Those within 0.3 eV can differ, since a flatter band nearby can outweigh that state.", "In reality the 5f states of Th are much changed by spin–orbit coupling and by correlation, which are left out, so their figures are only a rough guide.", "The rest of the states lies in shells that aren't named, such as most elements' outer s, or in no orbital, as between the atoms. Most metals' empty p shells aren't projected on, so their neighbours' counts and shares take in part of that weight.", "The d shell of Th is wide enough to take in part of the neighbours' states, so its weight in the filled states can be too high.", "The f shell of Th is empty in the free atom, so its count is mixed in from other states, and its weight in the filled states depends much on the projection.", "r²SCAN puts the empty f levels of Th too low, so their share of the lowest empty states can be too high.", "The remaining notes are on the crystal's structure and ground state.", "The ground state leaves out spin–orbit coupling, which may narrow or close its gap.", "r²SCAN+rVV10 can choose the wrong magnetic order, or give one to a crystal that really has none."], "caution": "The crystal's structure or ground state is in some doubt; see the notes after the results.", "values": {"filled_shells": {"Th 6d": {"electrons_per_atom": 2.7, "centre_eV": null, "lower_mark_eV": null, "upper_mark_eV": -0.3}, "Th 5f": {"electrons_per_atom": 0.5, "centre_eV": -2.06, "lower_mark_eV": -5.2, "upper_mark_eV": -0.2}, "I 5p": {"electrons_per_atom": 5.1, "centre_eV": -3.51, "lower_mark_eV": -5.1, "upper_mark_eV": -2.4}, "Cl 3p": {"electrons_per_atom": 5.2, "centre_eV": -5.09, "lower_mark_eV": -5.8, "upper_mark_eV": -3.6}}, "shares_within_0.3_eV_of_the_valence_band_top_percent": {"Th 6d": 60, "Th 5f": 22, "I 5p": 6, "Cl 3p": 4, "the rest": 8}, "shares_within_0.3_eV_of_the_conduction_band_bottom_percent": {"Th 6d": 60, "Th 5f": 30, "I 5p": 3, "Cl 3p": 3, "the rest": 5}, "shares_of_the_highest_filled_state_percent": {"Th 6d": 54, "Th 5f": 28, "I 5p": 6, "Cl 3p": 3, "the rest": 8}, "shares_of_the_lowest_empty_state_percent": {"Th 6d": 68, "Th 5f": 22, "I 5p": 4, "Cl 3p": 3, "the rest": 3}}, "structure": {"cell": {"a": 6.436, "b": 3.783, "c": 7.95, "beta": 95.12}, "sites": [["Th", "2e", 0.2452, 0.25, 0.5006], ["I", "2e", 0.6193, 0.25, 0.7988], ["Cl", "2e", 0.8887, 0.25, 0.2514]], "relaxed_in": "r²SCAN+rVV10", "starting_structure": "a calculated one from the Alexandria database"}, "ground_state": {"method": "r²SCAN+rVV10", "program": "our DFT code", "energy_above_hull_meV_per_atom": null, "magnetic_order": "antiferromagnetic", "kind_of_order_is_decided_in_this_method": false}, "notes_on_the_results": {"notes": ["Part of Th 6d lies far down, among the s bands, which pull its lower mark down to −8.8 eV, and can pull its centre too, which comes out at −2.61 eV, so neither is given as a value.", "These states are calculated without spin–orbit coupling, which would split I 5p, Th 5f and Th 6d, and could mix or swap the make-up of the band edges.", "The remaining notes are on the crystal's structure and ground state.", "The magnetic order is undecided, since the lowest states are too close to rank with confidence. The spin density's absolute value adds up to 0.85 μB per formula unit, and the moments within atomic spheres, without their signs, to 0.05. Before it's relaxed, this state lies 21 meV per atom below the one without spin. Another pattern of the spins is too close in energy to rank, so the pattern is in doubt, and with it the bands near the Fermi level. DFT often gives a crystal a spread spin that the real one lacks, so that spin, and any gap that it opens, may not be real.", "The lowest ferrimagnetic state lies 0.8 meV per atom above this one, with the full k-points and before either is relaxed.", "In its magnetic order, a distortion shifts atoms by up to 0.01 Å, which is averaged out in the structure that is given.", "A further run with spin–orbit coupling ended with markedly other moments than the ground state's, which may or may not be the coupling's doing.", "The energy above the hull has no value, since the competing phases weren't searched for spins that no one atom holds, which could lower them too."]}, "run_times": {"this_property": ["Our DFT code, r²SCAN+rVV10 single point with density of states, 2 runs (12 atoms, 100 k-points, 630-point k-mesh for the density of states, spin-polarised): 5.4 to 8.2 min each on 16 vCPUs (Intel Xeon)."]}}